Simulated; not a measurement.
{"formula": "ZnBeS2", "space_group": "Pmn2_1", "property": "refractive index and optical absorption", "method": {"name": "r²SCAN by independent particles, moved to HSE06's gap, without excitons, local fields, phonons or spin–orbit coupling", "program": "dft", "known_error": "In our tests on 54 crystals with direct gaps over 1.2 eV, it missed the refractive index measured below the gap by 3% on average, while Abbe numbers were about a quarter too high, and absorption near the edge was often only half the measured."}, "notes": ["The onsets share the error of HSE06's gap. In our tests on 150 semiconductors to which it gave 1 to 4 eV, HSE06 missed the measured gap by 0.3 eV on average, and was up to about 1 eV too narrow in ionic ones.", "The remaining notes are on the crystal's structure and ground state.", "The gap in r²SCAN is typically 20 to 30% too narrow, by our tests."], "structure": {"cell": {"a": 3.614, "b": 7.277, "c": 5.126}, "sites": [["Zn", "2a", 0, 0.1368, 0], ["Be", "2a", 0, 0.6152, 0.0033], ["S", "2a", 0, 0.393, 0.2715], ["S", "2a", 0, 0.859, 0.2216]], "relaxed_in": "r²SCAN", "starting_structure": "a calculated one from the Alexandria database"}, "values": {"refractive_index_at_long_wavelengths": 2.26, "electronic_permittivity": 5.13, "refractive_index_at_589_nm": 2.33, "refractive_index_at_589_nm_by_polarisation": {"along a": 2.32, "along b": 2.35, "along c": 2.33}, "birefringence_at_long_wavelengths": 0.034, "birefringence_at_589_nm": 0.039, "abbe_number": 26, "onset_of_direct_absorption_at_1_per_μm_eV": 4.68, "onset_above_band_gap_eV": 0.77, "onset_of_direct_absorption_at_10_per_μm_eV": 5.29, "direct_absorption_at_589_nm_per_μm": 0, "efficiency_of_an_ideal_solar_cell_0.5_μm_thick_by_direct_absorption_percent": 0.0}, "ground_state": {"method": "r²SCAN", "program": "dft", "energy_above_hull_meV_per_atom": 25, "magnetic_order": "none"}, "notes_on_the_results": {"notes": ["Every transition is moved up by 0.60 eV, which makes the least direct gap 3.90 eV, as in HSE06. That is also its band gap.", "The transition across r²SCAN's least direct gap, at Γ, is forbidden or nearly so: its Kane energy 2|p|²/m is under 0.01 eV. The first transition at that point whose mean Kane energy is 1 eV or more lies 0.61 eV higher.", "Direct absorption that is under 1 per μm, but can still matter in a thick piece, begins at the least direct gap of 3.90 eV.", "Some polarisation reaches 1 per μm at 4.54 eV, and at 4.76 eV all of them do, a spread of 0.22 eV. By axis, it is first reached at 4.54 eV along a, 4.73 eV along b and 4.76 eV along c.", "Up to 11 eV, the mean ε₂, smoothed by 0.1 eV, has a peak of 14 at 7.5 eV."]}, "run_times": {"this_property": ["HSE06 single point with band energies (8 atoms, 54 k-points, bands at 2 k-points): 9 s on 16 vCPUs (AMD EPYC).", "r²SCAN single point with independent-particle optics, 2 runs (8 atoms, 120 k-points): 12 s (1 k-point for the optics, 15 empty bands) and 1.7 min (28 empty bands, k·p interpolation between the k-points) on 4 vCPUs (AMD EPYC).", "Together these used 10 vCPU-minutes."]}}